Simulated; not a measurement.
{"formula": "Hf5Te4", "space_group": "I4/m", "property": "surface energy and work function", "of": {"face": "(3 1 0)", "termination": "Te (out of HfTe), with Hf at 0.34 Å, Te at 1.21 Å, Hf (out of HfTe) at 2.01 Å and Hf at 2.70 Å beneath it as cut"}, "method": {"name": "r²SCAN on a slab", "program": "dft", "known_error": "In our r²SCAN tests, work functions were 0.2 eV too low on average and up to 0.7 (37 faces of 16 crystals), and five elements' mean surface energies within 21% of measurement; compounds' are untested."}, "notes": ["The surface stress is rough: in our test on one face of a metal, it went from 0.8 to 1.9 N/m with the mesh and the thickness.", "The cut isn't flat, but goes round some atoms.", "The cut breaks 9.3 Hf–Hf (3.43 Å) and 9.3 Hf–Te (2.91 Å) bonds per nm², for the two new faces together.", "The slab is bare and stoichiometric. A learned potential (PET-OMat) chose its cut and starting positions, from which r²SCAN relaxed it. A reconstruction may have been missed, and no other thickness was tried.", "The values leave out spin–orbit coupling."], "values": {"surface_energy_J_per_m2": 0.75, "work_function_eV": 3.39, "tensile_surface_stress_averaged_over_directions_N_per_m": -0.5, "outer_atoms_move_out_from_slab_middle_A": {"Te": 0.01}}, "structure": {"cell": {"a": 10.708, "c": 3.802}, "sites": [["Hf", "2a", 0, 0, 0], ["Hf", "8h", 0.3106, 0.3691, 0], ["Te", "8h", 0.0524, 0.2836, 0]], "relaxed_in": "r²SCAN", "starting_structure": "a calculated one from the Materials Project", "slab": {"atoms": 36, "thickness_A": 13.5, "surface_cell": {"a": 3.8, "b": 17.04, "gamma": 83.6}}}, "ground_state": {"method": "r²SCAN", "program": "dft", "energy_above_hull_meV_per_atom": 27, "magnetic_order": "none"}, "run_times": {"this_property": ["The learned potential PET-OMat, first guess at the structure, which DFT may not use (9 atoms): 10 s on 4 vCPUs (AMD EPYC).", "The learned potential PET-OMat, screening and relaxations of candidate slabs, 3 runs (at most 112 atoms): from 40 s (1 face) to 2.1 min (14 faces) on 16 vCPUs, summing to 3.5 min.", "r²SCAN relaxation in a fixed cell, 3 runs (cell with vacuum): from 30 s (18 atoms, 50 k-points, 5 steps) to 2.6 min (36 atoms, 30 k-points, 6 steps) on 16 vCPUs (AMD EPYC), summing to 4.3 min.", "r²SCAN single point, 6 runs: from 40 s (18 atoms, 105 k-points, cell with vacuum) to 99 s (36 atoms, 60 k-points, cell with vacuum) on 16 vCPUs (AMD EPYC), summing to 6.0 min.", "Together these used 3.7 vCPU-hours.", "These runs were for 3 cuts of its faces together."]}}